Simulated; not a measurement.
{"formula": "Co5Al", "space_group": "C2/m", "property": "magnetic ground state among collinear orders", "method": {"name": "r²SCAN", "program": "dft", "known_error": "On metals of V to Ni other than oxides and halides in our tests, it told rightly whether a magnet has a net moment or is an antiferromagnet in 82 of 96, made strong magnets' net moments 14% too large on average, and gave moments to 13 of 22 that have no magnetic order. Its competing phases and elements may have used any of our builds. Put on one zero, their energies agreed within 0.13 meV per atom in nine of ten, but about one magnetic run in fifty ended in another state."}, "notes": ["The moments are spins alone, and a site's is that within a sphere whose radius is about 0.4 of its atom's shortest bond.", "A label such as Co2 counts that element's sites, in the structure's order.", "Moments that are too large can reverse the polarisation's sign, as they do in iron.", "r²SCAN puts the magnetic metals Cr, Fe and Co too low in energy beside many of their compounds, so one that has been made can seem unstable, most of all where that element is among its competing phases.", "In our tests r²SCAN made most magnetic metals' net moments too large, a few by over half. A weak moment can be several times too large, and even a large one may not be real."], "caution": "Some of these results are doubtful; see the notes after them.", "structure": {"cell": {"a": 8.905, "b": 2.841, "c": 5.654, "beta": 108.46}, "sites": [["Co", "2a", 0, 0, 0], ["Co", "4i", 0.3281, 0, 0.6705], ["Co", "4i", 0.3337, 0, 0.1605], ["Al", "2c", 0, 0, 0.5]], "relaxed_in": "r²SCAN", "starting_structure": "a calculated one from the Alexandria database"}, "values": {"magnetic_order": "ferromagnetic", "kind_of_order_is_decided_in_this_method": true, "net_moment_μB_per_formula_unit": 8.92, "magnetisation_T": 1.53, "site_moments_μB": {"Co2": 1.86, "Co3": 1.86, "Co1": 2.11, "Al": -0.07}, "spin_polarisation_at_fermi_level_percent": -66, "list_of_orders": [{"order": "parallel spins", "energy_meV_per_magnetic_atom": 0}, {"order": "spins opposed in none of the Co3–Co3 pairs at 2.41 Å, none of the Co1–Co3 pairs at 2.42 Å, none of the Co2–Co3 pairs at 2.43 Å and all of the Co2–Co2 pairs at 2.44 Å", "energy_meV_per_magnetic_atom": 74}, {"order": "spins opposed in none of the Co3–Co3 pairs at 2.41 Å, half of the Co1–Co3 pairs at 2.42 Å, half of the Co2–Co3 pairs at 2.43 Å and none of the Co2–Co2 pairs at 2.44 Å", "energy_meV_per_magnetic_atom": 141}, {"order": "spins opposed in all of the Co3–Co3 pairs at 2.41 Å, none of the Co1–Co3 pairs at 2.42 Å, none of the Co2–Co3 pairs at 2.43 Å and none of the Co2–Co2 pairs at 2.44 Å", "energy_meV_per_magnetic_atom": 172}]}, "ground_state": {"method": "r²SCAN", "program": "dft", "energy_above_hull_meV_per_atom": 47}, "notes_on_the_results": {"notes": ["By their coarse meshes of k-points, the list's energies can be several meV off.", "The polarisation is averaged over about 0.1 eV, and is negative since it favours the minority spin.", "The crystal's relaxation began in space group Cm with 6 atoms in the primitive cell, and ended within 0.03 Å of the higher symmetry of space group C2/m.", "This is the lowest state found from 33 collinear starts. The list's distances and energies, per Co, are from rougher runs with fewer k-points, on the structure relaxed from parallel spins. With the two compared states relaxed and with the full k-points, the best other state lies 66 meV per Co higher. The list leaves out further states, from +182 up."]}}